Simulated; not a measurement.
{"material": "amorphous TaYO₄ on GaSb", "family": "amorphous insulators on silicon, germanium and other cubic channels", "design": {"channel": "GaSb", "host": "Y", "guest": "Ta", "share": 0.5, "nitrogen": 0}, "what": "one cell of amorphous TaYO₄", "formula": "Ta16Y16O64", "method": "Quenched from the melt with the learned potential PET-MAD, which also gave the vibrations, and relaxed with its cell in r²SCAN (our DFT code). The gap with vibrations is from one snapshot, so its difference from the gap at rest is noisy. A gap is at Γ. It passes over one filled level for every 20 anions, and up to as many empty ones that are spread over fewer than ten atoms. The optical permittivity is from r²SCAN in VASP.", "check_against_measurements": {"summary": "This method failed its check, against internal photoemission from one group on 12 channels and photoemission from seven groups on silicon. Between channels, a change in the insulator's conduction edge over the channel's valence edge was 0.68 eV off (root mean square), where 0.5 was allowed and predicting no change gives 0.70. A change of insulator was 0.69 eV off for electrons, against 0.64, and 0.87 for holes, against 0.92. Without silica, both were about twice as far off as predicting no change. Against internal photoemission, the conduction edges of insulators other than silica lay 0.5 eV too low on silicon, on average, and 0.5 eV too high on germanium. Barriers for holes were 0.7 eV too high on average, and Al₂O₃'s and HfO₂'s on silicon 0.9 to 2.3 eV too high. Nine of the alloy channels weren't compared, SiGe among them. The channel's gap, which the barrier for electrons subtracts, is unchecked, as are the density, the permittivity and the bonds.", "properties": {}}, "caveats": ["By our own rule, a cell is partly crystallised if its cations' strongest Bragg peak is over half a perfect crystal's. Glassy ones have 0.15 to 0.4 of it, and some lie between.", "The hybrid's gaps of these glasses can miss those of real films by about 2 eV either way. Silica's is 9.9 eV against a measured 8.9 (Afanas'ev and Stesmans, 2000)."], "quench_ps": 13.8, "partly_crystallised": false, "density_g_cm3": 6.465, "optical_permittivity_zz": 3.902, "gap_ev": {"r2scan": 4.166, "hse06": 5.251, "dielectric_dependent_pbe0": 6.079, "dielectric_dependent_pbe0_with_vibrations": 5.791}, "cations": {"Ta": {"anions_around": 5.812, "median_bond_angstrom": 1.972}, "Y": {"anions_around": 6.75, "median_bond_angstrom": 2.321}}, "largest_force_left_ev_angstrom": 0.049, "structure_from_learned_potential": {"lattice_angstrom": [[11.104, 0.0, 0.0], [0.0, 11.104, 0.0], [0.0, 0.0, 11.104]], "sites_fractional": [["O", 0.779, 0.2466, 0.0283], ["O", 0.1383, 0.8736, 0.3391], ["Ta", 0.179, 0.4455, 0.9244], ["Ta", 0.1573, 0.9855, 0.7171], ["O", 0.3817, 0.7319, 0.823], ["O", 0.8896, 0.6191, 0.7101], ["O", 0.2447, 0.6061, 0.9804], ["O", 0.9096, 0.9388, 0.3545], ["Y", 0.9096, 0.5551, 0.9086], ["Ta", 0.4896, 0.1453, 0.3685], ["O", 0.2259, 0.9208, 0.8713], ["Y", 0.9572, 0.1889, 0.9532], ["O", 0.1429, 0.5718, 0.7954], ["Ta", 0.431, 0.7764, 0.1332], ["O", 0.4645, 0.6264, 0.0662], ["O", 0.4714, 0.9102, 0.5828], ["Ta", 0.4443, 0.5275, 0.5393], ["O", 0.0567, 0.6094, 0.2815], ["O", 0.7121, 0.6972, 0.5177], ["O", 0.8217, 0.7067, 0.2856], ["Y", 0.5622, 0.074, 0.641], ["O", 0.4041, 0.0088, 0.3375], ["O", 0.2618, 0.5897, 0.2169], ["Y", 0.0572, 0.0399, 0.4349], ["Y", 0.7574, 0.3056, 0.4775], ["O", 0.2171, 0.3576, 0.3018], ["Ta", 0.9714, 0.7869, 0.3341], ["O", 0.4393, 0.6894, 0.5833], ["O", 0.2626, 0.3783, 0.0703], ["O", 0.5041, 0.2054, 0.7754], ["O", 0.9925, 0.9594, 0.6157], ["O", 0.491, 0.4507, 0.6836], ["Ta", 0.9107, 0.8635, 0.9778], ["Y", 0.6641, 0.3029, 0.8525], ["Y", 0.3243, 0.8472, 0.4496], ["O", 0.0554, 0.7453, 0.9451], ["O", 0.0178, 0.7987, 0.1529], ["Ta", 0.6564, 0.2577, 0.1422], ["O", 0.4149, 0.1921, 0.5119], ["O", 0.5701, 0.1346, 0.006], ["Y", 0.7001, 0.5415, 0.677], ["Y", 0.0735, 0.6112, 0.6104], ["Ta", 0.7174, 0.6029, 0.3762], ["Y", 0.3505, 0.2929, 0.6733], ["O", 0.7684, 0.9619, 0.0247], ["O", 0.2781, 0.1053, 0.7418], ["O", 0.027, 0.3722, 0.8912], ["O", 0.5113, 0.9512, 0.8077], ["O", 0.6479, 0.7395, 0.7419], ["O", 0.7571, 0.3036, 0.2672], ["O", 0.2113, 0.9872, 0.5541], ["O", 0.041, 0.1048, 0.7781], ["O", 0.3956, 0.5035, 0.374], ["O", 0.8991, 0.8976, 0.818], ["Y", 0.8338, 0.8042, 0.6399], ["Ta", 0.1839, 0.2519, 0.172], ["O", 0.632, 0.0817, 0.2243], ["O", 0.7163, 0.4989, 0.8693], ["Y", 0.3876, 0.0824, 0.9109], ["O", 0.44, 0.9448, 0.0608], ["O", 0.0252, 0.28, 0.1319], ["O", 0.8318, 0.482, 0.3999], ["O", 0.2566, 0.7987, 0.0869], ["O", 0.912, 0.1794, 0.5392], ["O", 0.1476, 0.1182, 0.2781], ["O", 0.0058, 0.0069, 0.0297], ["O", 0.9677, 0.7387, 0.4972], ["O", 0.2454, 0.1318, 0.06], ["O", 0.0725, 0.4711, 0.4721], ["O", 0.277, 0.3464, 0.8403], ["O", 0.7278, 0.3465, 0.6629], ["O", 0.8248, 0.5003, 0.0887], ["O", 0.2875, 0.4499, 0.558], ["O", 0.5811, 0.3886, 0.0634], ["O", 0.7481, 0.9938, 0.6432], ["Ta", 0.2109, 0.74, 0.8599], ["Y", 0.933, 0.4433, 0.2229], ["O", 0.606, 0.8104, 0.1218], ["O", 0.2208, 0.6679, 0.4711], ["O", 0.0543, 0.525, 0.0607], ["Ta", 0.4974, 0.8051, 0.7203], ["O", 0.8164, 0.1722, 0.8099], ["Ta", 0.6144, 0.985, 0.0878], ["Ta", 0.8864, 0.0874, 0.6792], ["Y", 0.4247, 0.4633, 0.184], ["Ta", 0.208, 0.5205, 0.3861], ["O", 0.6098, 0.4879, 0.4851], ["O", 0.8173, 0.7211, 0.9838], ["O", 0.6354, 0.1454, 0.4603], ["O", 0.6102, 0.5673, 0.2502], ["Ta", 0.1354, 0.661, 0.1244], ["O", 0.4193, 0.7677, 0.2941], ["O", 0.1546, 0.791, 0.7032], ["Y", 0.6673, 0.6028, 0.0551], ["Y", 0.1588, 0.9641, 0.1461], ["O", 0.4858, 0.2682, 0.2477]]}, "structure_after_r2scan": {"lattice_angstrom": [[11.088, -0.104, -0.019], [-0.104, 11.007, 0.016], [-0.019, 0.016, 11.243]], "sites_fractional": [["O", 0.7797, 0.2463, 0.0311], ["O", 0.137, 0.8744, 0.3429], ["Ta", 0.1769, 0.4476, 0.9233], ["Ta", 0.1558, 0.986, 0.7163], ["O", 0.3777, 0.7322, 0.8145], ["O", 0.888, 0.6174, 0.7082], ["O", 0.243, 0.6112, 0.9778], ["O", 0.9081, 0.9355, 0.3574], ["Y", 0.9082, 0.5553, 0.9069], ["Ta", 0.4915, 0.1455, 0.3709], ["O", 0.2274, 0.9205, 0.8669], ["Y", 0.9556, 0.1878, 0.957], ["O", 0.136, 0.5732, 0.7947], ["Ta", 0.43, 0.7745, 0.1373], ["O", 0.4637, 0.6246, 0.0697], ["O", 0.4727, 0.9151, 0.582], ["Ta", 0.4452, 0.5288, 0.5374], ["O", 0.0592, 0.6068, 0.2815], ["O", 0.7122, 0.6963, 0.5146], ["O", 0.8246, 0.6987, 0.2836], ["Y", 0.5657, 0.0794, 0.6418], ["O", 0.3943, 0.0143, 0.3391], ["O", 0.2631, 0.593, 0.2145], ["Y", 0.0554, 0.0409, 0.4379], ["Y", 0.7595, 0.3025, 0.4768], ["O", 0.2326, 0.3599, 0.2962], ["Ta", 0.9717, 0.7848, 0.3354], ["O", 0.4373, 0.6924, 0.5798], ["O", 0.2591, 0.3809, 0.066], ["O", 0.5026, 0.2047, 0.7793], ["O", 0.99, 0.9614, 0.6171], ["O", 0.4927, 0.4563, 0.683], ["Ta", 0.9111, 0.8642, 0.975], ["Y", 0.6645, 0.2987, 0.8571], ["Y", 0.3247, 0.849, 0.451], ["O", 0.0569, 0.7504, 0.9476], ["O", 0.0183, 0.7971, 0.1566], ["Ta", 0.6563, 0.2577, 0.1427], ["O", 0.4242, 0.1957, 0.515], ["O", 0.5702, 0.1358, 0.0073], ["Y", 0.6978, 0.5363, 0.6774], ["Y", 0.0692, 0.6064, 0.6076], ["Ta", 0.7171, 0.5984, 0.3773], ["Y", 0.3539, 0.2939, 0.6759], ["O", 0.7709, 0.9639, 0.023], ["O", 0.2779, 0.1079, 0.7417], ["O", 0.0241, 0.3711, 0.8926], ["O", 0.5134, 0.951, 0.8053], ["O", 0.647, 0.7377, 0.7368], ["O", 0.7597, 0.3023, 0.2666], ["O", 0.2095, 0.9874, 0.5553], ["O", 0.0415, 0.1045, 0.7797], ["O", 0.3967, 0.5157, 0.373], ["O", 0.8974, 0.8968, 0.8175], ["Y", 0.8341, 0.8039, 0.6371], ["Ta", 0.1852, 0.2529, 0.1722], ["O", 0.6306, 0.0813, 0.2229], ["O", 0.7165, 0.495, 0.8673], ["Y", 0.3884, 0.0776, 0.9095], ["O", 0.4447, 0.9391, 0.0549], ["O", 0.0267, 0.2829, 0.132], ["O", 0.8333, 0.4799, 0.402], ["O", 0.2568, 0.8035, 0.0949], ["O", 0.9136, 0.1822, 0.5418], ["O", 0.1383, 0.1223, 0.2793], ["O", 0.0089, 0.006, 0.0301], ["O", 0.9681, 0.7358, 0.4967], ["O", 0.2501, 0.1311, 0.0673], ["O", 0.0757, 0.4649, 0.4691], ["O", 0.2746, 0.3556, 0.8344], ["O", 0.721, 0.3365, 0.6608], ["O", 0.823, 0.4975, 0.0847], ["O", 0.2916, 0.4456, 0.5539], ["O", 0.5794, 0.3881, 0.0653], ["O", 0.7491, 0.9952, 0.6447], ["Ta", 0.2082, 0.7399, 0.8548], ["Y", 0.9281, 0.4427, 0.2199], ["O", 0.6071, 0.8108, 0.1277], ["O", 0.2191, 0.6672, 0.4712], ["O", 0.052, 0.5274, 0.0588], ["Ta", 0.498, 0.8057, 0.716], ["O", 0.8181, 0.1725, 0.813], ["Ta", 0.6171, 0.9839, 0.0869], ["Ta", 0.8872, 0.091, 0.6815], ["Y", 0.423, 0.4613, 0.1875], ["Ta", 0.2084, 0.5225, 0.3831], ["O", 0.6094, 0.4828, 0.4839], ["O", 0.8164, 0.72, 0.9843], ["O", 0.6392, 0.1377, 0.4581], ["O", 0.6119, 0.5616, 0.2502], ["Ta", 0.135, 0.6629, 0.1238], ["O", 0.4223, 0.774, 0.2969], ["O", 0.1468, 0.7912, 0.7017], ["Y", 0.6667, 0.6006, 0.057], ["Y", 0.1569, 0.9653, 0.1539], ["O", 0.4901, 0.2707, 0.2536]]}, "run_times": ["r²SCAN and HSE06 on the channel's crystal in our DFT code (8 atoms): 64 s on 16 vCPUs (AMD EPYC).", "melt, quench and vibrations of the glass with PET-MAD, 6 runs (96 atoms): 1,339 to 1,531 s each on 4 vCPUs (AMD EPYC).", "r²SCAN relaxation of the glass in our DFT code, 6 runs (96 atoms): 94 to 526 s each on 16 vCPUs (AMD EPYC, Intel Xeon).", "levels of the glass in our DFT code, once with HSE06 and twice with dielectric-dependent PBE0, 6 runs (96 atoms): 187 to 313 s each on 16 vCPUs (AMD EPYC, Intel Xeon).", "melt and quench of the insulator on the channel with PET-MAD, 10 runs (250 atoms): 611 to 1,445 s each on 16 vCPUs (AMD EPYC, Intel Xeon).", "r²SCAN relaxation of the stack in our DFT code, 10 runs (250 atoms): 317 to 1,042 s each on 16 vCPUs (AMD EPYC, Intel Xeon)."]}